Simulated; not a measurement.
{"formula": "SeF", "space_group": "P1", "property": "refractive index and optical absorption", "method": {"name": "r²SCAN+rVV10 by independent particles, moved to HSE06's gap, without excitons, local fields, phonons or spin–orbit coupling", "program": "dft", "known_error": "In our tests on 54 crystals with direct gaps over 1.2 eV, it missed the refractive index measured below the gap by 3% on average, while Abbe numbers were about a quarter too high, and absorption near the edge was often only half the measured."}, "notes": ["Local fields would lower the index and the absorption most for light polarised perpendicular to its chains.", "The onsets share the error of HSE06's gap. In our tests on 150 semiconductors to which it gave 1 to 4 eV, HSE06 missed the measured gap by 0.3 eV on average, and was up to about 1 eV too narrow in ionic ones.", "Coordinates of k are in the reciprocal axes of the conventional cell.", "The remaining notes are on the crystal's structure and ground state.", "The gap of a halide in r²SCAN+rVV10 is typically 25 to 35% too narrow, by our tests."], "caution": "The crystal's structure or ground state is in some doubt; see the notes after the results.", "values": {"refractive_index_at_long_wavelengths": 2.09, "electronic_permittivity": 4.35, "refractive_index_at_589_nm": 2.26, "refractive_index_at_589_nm_by_polarisation": {"at 42° from b": 1.95, "at 47° from c": 2.18, "along a": 2.59}, "birefringence_at_long_wavelengths": 0.438, "birefringence_at_589_nm": 0.644, "abbe_number": 5.9, "onset_of_direct_absorption_at_1_per_μm_eV": 2.83, "onset_above_band_gap_eV": 0.04, "onset_of_direct_absorption_at_10_per_μm_eV": 2.87, "direct_absorption_at_589_nm_per_μm": 0, "efficiency_of_an_ideal_solar_cell_0.5_μm_thick_by_direct_absorption_percent": 6.5}, "structure": {"cell": {"a": 4.872, "b": 6.812, "c": 6.392, "alpha": 72.24, "beta": 69.68, "gamma": 62.63}, "sites": [["Se", "1a", 0, 0, 0], ["Se", "1a", -0.0669, 0.7393, 0.4885], ["Se", "1a", 0.1145, 0.1877, 0.1968], ["Se", "1a", 0.5137, 0.2812, 0.929], ["F", "1a", -0.136, 0.6499, 0.7812], ["F", "1a", 0.181, 0.4471, 0.464], ["F", "1a", 0.6361, 0.6831, 0.4633], ["F", "1a", 0.6238, 0.0069, 0.5486]], "relaxed_in": "r²SCAN+rVV10", "starting_structure": "a calculated one from the Alexandria database"}, "ground_state": {"method": "r²SCAN+rVV10", "program": "dft", "energy_above_hull_meV_per_atom": 60, "magnetic_order": "none"}, "notes_on_the_results": {"notes": ["Every transition is moved up by 0.71 eV, which makes the least direct gap 2.83 eV, as in HSE06. The band gap in HSE06 is 2.80 eV, and without phonons nothing is absorbed between the two.", "The transition across r²SCAN+rVV10's least direct gap, at the zone-boundary point k = (0.5, 0, 0), is weak: its Kane energy 2|p|²/m is 0.95 eV, as a mean over polarisations. No transition at that point up to 3.0 eV higher has a mean Kane energy of 1 eV. But absorption is strong just above that gap, so the transition across the least direct gap doesn't describe the edge.", "Some polarisation reaches 1 per μm at 2.83 eV, and at 2.93 eV all of them do, a spread of 0.10 eV. The first polarisation lies at 13° from a and the last at 32° from c, 89° apart.", "Up to 10 eV, the mean ε₂, smoothed by 0.1 eV, has 5 peaks, of which the lowest in energy and the most prominent are 3.9 at 3.6 eV, 4.3 at 7.2 eV, 4.7 at 7.9 eV and 5.0 at 9.2 eV.", "Sunlight (AM1.5G) offers 3.1 mA/cm² above the band gap of 2.80 eV, of which a film 500 nm thick on a mirror, with no reflection at its front, absorbs 2.8. With only the radiative loss of a perfect absorber with that gap, a film's efficiency would be 6.5%.", "The remaining notes are on the crystal's structure and ground state.", "The crystal's relaxation moved far from the starting structure.", "Another structure of this formula, one from Alexandria in space group P1 too but with its atoms arranged differently, lies 28 meV per atom below the crystal."]}, "run_times": {"this_property": ["HSE06 single point with band energies (8 atoms, 60 k-points, bands at 7 k-points): 21 s on 16 vCPUs (AMD EPYC).", "r²SCAN+rVV10 single point with independent-particle optics (8 atoms, 96 k-points, 24-point k-mesh for the optics, 80 bands, k·p interpolation between the k-points): 34 s on 4 vCPUs (AMD EPYC).", "r²SCAN+rVV10 single point with independent-particle optics (8 atoms, 96 k-points, 1 k-point for the optics, 14 empty bands): 32 s on 4 vCPUs (AMD EPYC).", "Together these used 10 vCPU-minutes."]}}